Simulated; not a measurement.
{"formula": "BeSe", "space_group": "F-43m", "property": "thermal expansion", "method": {"name": "the quasi-harmonic approximation to first order (Grüneisen's relation), by finite displacements in r²SCAN", "program": "The DFT code for the forces and stresses, with our own scripts for the phonons and their sums", "known_error": "In our test of r²SCAN on 31 insulators without moments, mostly simple and all bonded in three dimensions, the mean coefficient near 300 K was typically 9% from the measured one, and nine in ten were within 20%."}, "notes": ["The phonons are frozen waves at 5 special wavevectors, in supercells of up to 8 atoms, with the crystal pulled and pushed by up to 0.8%.", "The modes and the stiffness are kept as at 0 K, so above 300 K a real crystal's coefficient usually rises further than these do.", "The full quasi-harmonic approximation, which lets the crystal soften as it swells and here, as a simplification, takes each frequency as a straight line in the strain, tends to overshoot in insulators.", "In our test, a finer set of wavevectors typically moved the Grüneisen parameter of a group of modes by under 0.1, but by up to 0.4, and its mean frequency by up to 6%.", "The listed modes are at the volume of 0 K, and their Grüneisen parameters are for pressure from all sides. A single mode's is less sure than a group's, above all at a low frequency.", "Left out are defects, melting and other changes of phase, and any anharmonicity beyond the modes' shift with strain.", "A mean coefficient is over the directions, and at one temperature unless a range is named. The bulk moduli are Reuss's bound. Those at 0 and 300 K are the static lattice's at those temperatures' volumes, so they have only the softening that comes from swelling. The modes are grouped by frequency, and their Grüneisen parameters are weighted by heat capacity. Those, the thermal pressures and any compliances are at the volume of 0 K with zero-point motion, and the mean coefficient is the thermal pressure over three times the modulus there.", "Wavevectors q are in the reciprocal axes of the conventional cell.", "The remaining notes are on the crystal's structure and ground state.", "The gap in r²SCAN is typically 20 to 30% too narrow, by our tests."], "values": {"mean_linear_expansion_at_300_K_1e-6_per_K": 7.7, "mean_linear_expansion_by_temperature_1e-6_per_K": {"100 K": 2.1, "200 K": 5.6, "300 K": 7.7, "400 K": 8.8, "500 K": 9.4, "700 K": 9.9, "1000 K": 10.2, "1300 K": 10.4}, "mean_linear_expansion_from_300_to_1000_K_1e-6_per_K": 9.6, "fully_quasi_harmonic_expansion_at_300_K_1e-6_per_K": 7.9, "mean_gruneisen_parameter_at_300_K": 0.94, "mean_frequency_by_half_of_the_modes_cm-1": {"lower": 153, "upper": 493}, "gruneisen_parameter_by_half_of_the_modes": {"lower": 0.5, "upper": 1.5}, "part_of_mean_expansion_by_half_of_the_modes_1e-6_per_K": {"lower": 2.7, "upper": 5.0}, "thermal_pressure_at_300_K_MPa_per_K": 1.8, "zero_point_swelling_percent_of_volume": 0.91, "volume_at_300_K_Å3_per_atom": 17.41, "density_at_300_K_g_per_cm3": 4.2, "static_bulk_modulus_GPa": 80, "bulk_modulus_at_0_K_GPa": 78, "bulk_modulus_at_300_K_GPa": 77, "heat_capacity_at_constant_pressure_at_300_K_J_per_K_mol_atoms": 20.0, "specific_heat_at_300_K_J_per_g_K": 0.455, "calculated_wavevectors": [{"at": "q = (1/4, 1/4, 1/4)", "percent_of_zone": 12.5, "modes_as_cm-1_and_gruneisen_parameter": [[80, 0.2], [80, 0.2], [159, 1.1], [478, 1.56], [478, 1.56], [565, 1.03]]}, {"at": "q = (1/2, 0, 0)", "percent_of_zone": 12.5, "modes_as_cm-1_and_gruneisen_parameter": [[110, 0.4], [110, 0.4], [160, 1.1], [459, 1.69], [459, 1.69], [585, 0.97]]}, {"at": "q = (3/4, 1/4, 1/4)", "percent_of_zone": 37.5, "modes_as_cm-1_and_gruneisen_parameter": [[131, 0.1], [163, 0.5], [204, 0.95], [453, 1.79], [461, 1.77], [555, 1.08]]}, {"at": "q = (1/2, 1/2, 0)", "percent_of_zone": 25.0, "modes_as_cm-1_and_gruneisen_parameter": [[116, 0.1], [160, 0.7], [190, 0.93], [466, 1.67], [473, 1.72], [534, 1.1]]}, {"at": "W", "percent_of_zone": 12.5, "modes_as_cm-1_and_gruneisen_parameter": [[168, 0.4], [180, 0.31], [196, 1.11], [441, 1.93], [478, 1.74], [526, 1.11]]}]}, "measured": ["The measured bulk modulus is 92.2 GPa (quoted by Rai et al., Fizika i Tekhnika Poluprovodnikov, 2014).", "Measured: bulk modulus 92 GPa (zincblende).", "Measured: bulk modulus 92.2 GPa.", "Measured: bulk modulus 92.2 GPa (zinc blende (B3), powder, 300 K).", "Measured: density 4.315 g/cm³ (sphalerite).", "Measured: density 4.32 g/cm³ (zincblende, calculated density)."], "structure": {"cell": {"a": 5.162}, "sites": [["Be", "4a", 0, 0, 0], ["Se", "4c", 0.25, 0.25, 0.25]], "relaxed_in": "r²SCAN", "starting_structure": "a calculated one from the Materials Project"}, "ground_state": {"method": "r²SCAN", "program": "dft", "energy_above_hull_meV_per_atom": 0, "magnetic_order": "none"}, "notes_on_the_results": {"notes": ["The wavevectors were chosen by the learned potentials PET-OMAD and PET-MAD, which give 7.4 and 7.5 × 10⁻⁶/K for the mean coefficient, on structures that the potentials relaxed and DFT didn't. In our tests such a set typically missed a denser one's mean coefficient by 1%, and one time in ten by 4%.", "No mode at these wavevectors has a negative Grüneisen parameter.", "In DFT the crystal has no imaginary mode at the wavevectors that were calculated for these numbers, near the volume that zero-point motion gives it. It is stable throughout the zone in the learned potentials PET-OMAD, PET-MAD and PET-OMat, on structures that the potentials relaxed and DFT didn't.", "A separate calculation of its harmonic spectrum, by frozen waves, found no imaginary mode at its own wavevectors."]}, "run_times": {"this_property": ["The learned potential PET-OMAD, relaxation, and quasi-harmonic phonons in supercells (2-atom unit cell): 23 s on 4 vCPUs (AMD EPYC).", "The learned potential PET-MAD, relaxation, and quasi-harmonic phonons in supercells (2-atom unit cell): 30 s on 4 vCPUs (AMD EPYC).", "The learned potential PET-OMat, relaxation, and quasi-harmonic phonons in supercells (2-atom unit cell): 24 s on 4 vCPUs (AMD EPYC).", "r²SCAN single point, 26 runs: from 4 s (2 atoms, 9×9×9 k-mesh) to 16 s (8 atoms, 150 k-points) on 4 vCPUs (AMD EPYC), summing to 4.9 min.", "Together these used 25 vCPU-minutes."]}}